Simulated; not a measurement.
{"formula": "LaZnIn4", "space_group": "P2_1/m", "property": "plasma frequency and Fermi velocity", "method": {"name": "r²SCAN", "program": "The DFT code and BoltzTraP2 26.3.1", "known_error": "In our tests on 28 metals, its plasma frequencies missed the measured ones by 13% in the median and were mostly too high, most of all in the magnets Fe and FeSn, at 1.7 and 2.6 times the measured."}, "notes": ["The sums over the Fermi surface are at 300 K, without spin–orbit coupling. The plasma frequency is Drude's, unscreened. All electrons are taken to have one mean free path λ, which isn't calculated. Correlations that make electrons heavier are left out."], "caution": "Some of these results are doubtful; see the notes after them.", "values": {"plasma_frequency_eV": 4.79, "rms_fermi_velocity_1e5_m_per_s": 7.19, "resistivity_times_mean_free_path_1e-16_ohm_m2": 16.5, "lowest_plasma_frequency_eV": 4.64, "highest_plasma_frequency_eV": 5.0, "resistivity_times_mean_free_path_along_best_axis_1e-16_ohm_m2": 15.0, "resistivity_times_mean_free_path_along_worst_axis_1e-16_ohm_m2": 17.7}, "structure": {"cell": {"a": 4.554, "b": 7.367, "c": 9.189, "beta": 104.09}, "sites": [["La", "2e", 0.3882, 0.25, 0.7762], ["Zn", "2e", 0.7303, 0.25, 0.4607], ["In", "2a", 0, 0, 0], ["In", "2e", 0.5725, 0.25, 0.1464], ["In", "4f", 0.1809, 0.0488, 0.361]], "relaxed_in": "r²SCAN", "starting_structure": "a calculated one from the Alexandria database"}, "ground_state": {"method": "r²SCAN", "program": "dft", "energy_above_hull_meV_per_atom": 52, "magnetic_order": "none"}, "notes_on_the_results": {"notes": ["The plasma frequency is 5.00 eV along b, 4.73 at 23° from [101] and 4.64 at 15° from [10−1], with a root mean square of 4.79. On their own k-mesh, these sums have 0.42 states per eV and atom at the Fermi level.", "The resistivity times λ is 15.0 × 10⁻¹⁶ Ω m² along b, 17.1 at 22° from [101] and 17.7 at 16° from [10−1], with a harmonic mean of 16.5.", "A check of the slopes at some points suggests that the interpolation makes the plasma frequency about 5% too low.", "The remaining notes are on the crystal's structure and ground state.", "The crystal's structure is within 0.1 Å of space group Cmcm."]}, "run_times": {"this_property": ["r²SCAN single point with band energies, 17 runs (12 atoms, 162 k-points): from 18 s (bands at 86 k-points) to 90 s (bands at 2,013 k-points) on 16 vCPUs (AMD EPYC), summing to 16 min.", "BoltzTraP2, band interpolation and Boltzmann transport, 4 runs (12 atoms, 7 bands): from 5 s (86 irreducible k-points) to 17 s (1,455 irreducible k-points) on 4 vCPUs (AMD EPYC), summing to 37 s.", "BoltzTraP2, band interpolation and Boltzmann transport, 2 runs (12 atoms, 7 bands): 45 s (4,025 irreducible k-points) and 6.8 min (11,382 irreducible k-points) on 32 vCPUs (AMD EPYC).", "Together these used 8.4 vCPU-hours."]}}